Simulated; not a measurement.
{"formula": "CaLa2InO", "space_group": "P4/mmm", "property": "electric field gradients and quadrupole couplings", "method": {"name": "r²SCAN+rVV10", "program": "dft", "known_error": "In our tests on 74 crystals, 83 quadrupole couplings of various elements lay typically 10% from the measured ones, and within 25% four times in five, though small ones can be far off."}, "notes": ["The gradients are for atoms at rest. Vzz is the tensor's principal value of largest size. A coupling is the size of eQVzz/h, for the isotope's tabulated quadrupole moment Q (Stone, IAEA, INDC(NDS)-0833, 2021).", "Spin–orbit coupling is left out, which can move the gradients at and beside In. In our tests it moved some heavy elements' by next to nothing, and Bi's in Bi₂Se₃ by over half."], "caution": "Some of these results are doubtful; see the notes after them.", "structure": {"cell": {"a": 5.061, "c": 4.876}, "sites": [["Ca", "1a", 0, 0, 0], ["La", "2e", 0, 0.5, 0.5], ["In", "1c", 0.5, 0.5, 0], ["O", "1b", 0, 0, 0.5]], "relaxed_in": "r²SCAN+rVV10", "starting_structure": "a calculated one from the Alexandria database"}, "values": {"sites": {"Ca": {"Vzz_1e21_V_per_m2": -2.08, "asymmetry": 0.0, "isotope": "43Ca", "quadrupole_coupling_size_MHz": 2.05, "highest_NQR_line_MHz": 0.439}, "La": {"Vzz_1e21_V_per_m2": -8.25, "asymmetry": 0.2, "isotope": "139La", "quadrupole_coupling_size_MHz": 41.1, "highest_NQR_line_MHz": 8.77}, "In": {"Vzz_1e21_V_per_m2": -2.58, "asymmetry": 0.0, "Vzz_axis": "along c", "isotope": "115In", "quadrupole_coupling_size_MHz": 48.2, "highest_NQR_line_MHz": 8.03}, "O": {"Vzz_1e21_V_per_m2": 1.76, "asymmetry": 0.0, "isotope": "17O", "quadrupole_coupling_size_MHz": 1.09, "highest_NQR_line_MHz": 0.327}}}, "ground_state": {"method": "r²SCAN+rVV10", "program": "dft", "energy_above_hull_meV_per_atom": 33, "magnetic_order": "none"}, "notes_on_the_results": {"notes": ["By Löwdin's projections, In's p orbital along the axis of Vzz holds 0.83 electrons, and the two across it 0.89 each on average. These counts move charge from anions to cations, so they compare only between sites with like neighbours, and to about 0.03 electron. In our tests an imbalance of under 0.2 electron followed the gradient poorly.", "At Ca, La and O, a coarser mesh of k-points may change the gradient by up to a quarter, or by 0.04 × 10²¹ V/m² where it is small."]}, "run_times": {"this_property": ["r²SCAN+rVV10 single point with electric field gradients (5 atoms, 3,168 k-points): 7 s on 16 vCPUs (AMD EPYC).", "r²SCAN+rVV10 single point with electric field gradients (5 atoms, 1,458 k-points): 14 s on 4 vCPUs (AMD EPYC).", "r²SCAN+rVV10 single point (5 atoms, 686 k-points): 14 s on 4 vCPUs (AMD EPYC).", "Together these used 3.7 vCPU-minutes."]}}